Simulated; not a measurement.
{"series": "Capture at the (-2/-3) level of defects on a site of Si in SiGe, ordered as zinc blende (the real alloy is random)", "what_changes": "the atom that is put in", "about": "These values are gathered from the members' own records, and the series may have further members that aren't given here. A pair of members is compared in the methods that have both. The methods disagree on it if two put it in opposite orders, each by more than any stated margin, and it's otherwise too close to tell if one is within that margin. Signs are counted likewise. A percentage is null where the mean size is within the margin. Agreement between methods doesn't show that they're right.", "quantities": [{"quantity": "the level above the valence band, in eV", "methods_and_checks": ["DFT, in supercells of 120 to 224 sites, with the screened hybrid HSE06, r²SCAN with 1/ε∞ of exact exchange (DD-r²SCAN), the middle-range hybrid HISS and plain r²SCAN. Each has its own band edges and its own curves, along the line between the two charges' minima. A small v is a vacancy. HSE06's levels passed their lab check, missing 55 measured ones, mostly in Si, Ge and GaN, by 0.13 eV on average (10% of the gap), while HISS's and r²SCAN's failed it. HSE06's differences within a host missed by 0.14 eV, nearly their own mean size, its only three in oxides were about 0.4 eV too shallow, and no gate oxide or silicon nitride was checked."], "members": [{"member": "v_Si", "note": "Its own record has further notes. It's outside the gap in HISS and r²SCAN.", "HSE06": 1.06, "DD-r²SCAN": 1.08, "HISS": 1.37, "r²SCAN": 0.89}, {"member": "Cu_Si", "note": "It's outside the gap in r²SCAN.", "HSE06": 1.04, "DD-r²SCAN": 1.03, "HISS": 1.22, "r²SCAN": 0.87}], "agreement": {"margin": 0.03, "all methods": {"on_each_member's_sign": {"agree": 2, "disagree": 0}, "on_each_pair's_order": {"agree": 0, "disagree": 0, "too_close_to_tell": 1}}, "DD-r²SCAN against HSE06": {"on_each_member's_sign": {"agree": 2, "disagree": 0}, "on_each_pair's_order": {"agree": 0, "disagree": 0, "too_close_to_tell": 1}, "mean_difference": 0.005, "mean_absolute_difference_as_percent_of_the_mean_size": 1.4, "mean_absolute_difference_in_changes_between_members_as_percent_of_their_mean_size": null}, "HISS against HSE06": {"on_each_member's_sign": {"agree": 2, "disagree": 0}, "on_each_pair's_order": {"agree": 0, "disagree": 0, "too_close_to_tell": 1}, "mean_difference": 0.245, "mean_absolute_difference_as_percent_of_the_mean_size": 23.3, "mean_absolute_difference_in_changes_between_members_as_percent_of_their_mean_size": null}, "r²SCAN against HSE06": {"on_each_member's_sign": {"agree": 2, "disagree": 0}, "on_each_pair's_order": {"agree": 0, "disagree": 0, "too_close_to_tell": 1}, "mean_difference": -0.17, "mean_absolute_difference_as_percent_of_the_mean_size": 16.2, "mean_absolute_difference_in_changes_between_members_as_percent_of_their_mean_size": null}}}, {"quantity": "the mean of the two charges' relaxation energies, in eV", "methods_and_checks": ["DFT, in supercells of 120 to 224 sites, with the screened hybrid HSE06, r²SCAN with 1/ε∞ of exact exchange (DD-r²SCAN), the middle-range hybrid HISS and plain r²SCAN. Each has its own band edges and its own curves, along the line between the two charges' minima. A small v is a vacancy. These missed their lab check: 20 in HSE06, mostly in GaN, were too large by 0.17 eV on average (53% of their mean), as an offset and not a factor, though changes within a host were good to 28%."], "members": [{"member": "v_Si", "note": "Its own record has further notes.", "HSE06": 0.13, "DD-r²SCAN": 0.13, "HISS": 0.18, "r²SCAN": 0.07}, {"member": "Cu_Si", "HSE06": 0.11, "DD-r²SCAN": 0.1, "HISS": 0.13, "r²SCAN": 0.08}], "agreement": {"margin": 0.03, "all methods": {"on_each_member's_sign": {"agree": 2, "disagree": 0}, "on_each_pair's_order": {"agree": 0, "disagree": 0, "too_close_to_tell": 1}}, "DD-r²SCAN against HSE06": {"on_each_member's_sign": {"agree": 2, "disagree": 0}, "on_each_pair's_order": {"agree": 0, "disagree": 0, "too_close_to_tell": 1}, "mean_difference": -0.005, "mean_absolute_difference_as_percent_of_the_mean_size": 4.2, "mean_absolute_difference_in_changes_between_members_as_percent_of_their_mean_size": null}, "HISS against HSE06": {"on_each_member's_sign": {"agree": 2, "disagree": 0}, "on_each_pair's_order": {"agree": 0, "disagree": 0, "too_close_to_tell": 1}, "mean_difference": 0.035, "mean_absolute_difference_as_percent_of_the_mean_size": 29.2, "mean_absolute_difference_in_changes_between_members_as_percent_of_their_mean_size": null}, "r²SCAN against HSE06": {"on_each_member's_sign": {"agree": 2, "disagree": 0}, "on_each_pair's_order": {"agree": 0, "disagree": 0, "too_close_to_tell": 1}, "mean_difference": -0.045, "mean_absolute_difference_as_percent_of_the_mean_size": 37.5, "mean_absolute_difference_in_changes_between_members_as_percent_of_their_mean_size": null}}}, {"quantity": "the classical barrier to capturing an electron, in eV, where the level is in the gap and the curves give one under 2.5", "methods_and_checks": ["DFT, in supercells of 120 to 224 sites, with the screened hybrid HSE06, r²SCAN with 1/ε∞ of exact exchange (DD-r²SCAN), the middle-range hybrid HISS and plain r²SCAN. Each has its own band edges and its own curves, along the line between the two charges' minima. A small v is a vacancy. These missed their lab check: half of 16 in HSE06 were 0.12 to 2.3 eV where the measured activation energy is under 0.09, so a high one doesn't show that the real capture is slow."], "members": [{"member": "v_Si", "note": "Its own record has further notes.", "HSE06": 0.02, "DD-r²SCAN": 0.02}, {"member": "Cu_Si", "HSE06": 0.01, "DD-r²SCAN": 0.0, "HISS": 0.0}], "agreement": {"margin": 0.03, "all methods": {"on_each_member's_sign": {"agree": 0, "disagree": 0, "too_close_to_tell": 2}, "on_each_pair's_order": {"agree": 0, "disagree": 0, "too_close_to_tell": 1}}, "DD-r²SCAN against HSE06": {"on_each_member's_sign": {"agree": 0, "disagree": 0, "too_close_to_tell": 2}, "on_each_pair's_order": {"agree": 0, "disagree": 0, "too_close_to_tell": 1}, "mean_difference": -0.005, "mean_absolute_difference_as_percent_of_the_mean_size": null, "mean_absolute_difference_in_changes_between_members_as_percent_of_their_mean_size": null}}}, {"quantity": "the classical barrier to capturing a hole, in eV, where the level is in the gap and the curves give one under 2.5", "methods_and_checks": ["DFT, in supercells of 120 to 224 sites, with the screened hybrid HSE06, r²SCAN with 1/ε∞ of exact exchange (DD-r²SCAN), the middle-range hybrid HISS and plain r²SCAN. Each has its own band edges and its own curves, along the line between the two charges' minima. A small v is a vacancy. These missed their lab check: half of 16 in HSE06 were 0.12 to 2.3 eV where the measured activation energy is under 0.09, so a high one doesn't show that the real capture is slow."], "members": [{"member": "v_Si", "note": "Its own record has further notes. HSE06's and DD-r²SCAN's rest on an extended curve."}, {"member": "Cu_Si", "note": "HSE06's, DD-r²SCAN's and HISS's rest on an extended curve."}]}]}